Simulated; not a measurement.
{"material": "Ir₂P on Ga₂AsSb(001)", "family": "metallic compounds on III–V and II–VI semiconductors", "design": {"semiconductor": "Ga2AsSb", "face": "(001)", "contact": "Ir2P"}, "name": "Ir₂P on Ga₂AsSb(001)", "semiconductor": "Ga2AsSb", "semiconductor_face": "(001)", "contact": "Ir2P", "contact_structure": "relaxed from COD 1539075", "contact_space_group": "Fm-3m", "spin": "none, so any magnetic order is left out", "terminating_element": null, "segregated_element": null, "method": "Periodic cells of alternating semiconductor and contact, each with two interfaces and its own orientation of the contact, which takes the strain. The learned potential PET-MAD chose each cell's endings and arrangement. Our DFT code then relaxed all but the semiconductor's middle in r²SCAN (PAW, 480 eV). A barrier joins r²SCAN's Fermi level to the bulk's HSE06 band edges through the electrostatic potential in that middle, with spin–orbit coupling in the valence edge. It and the interface energy are means of the cell's two interfaces. The interface energy is against the bulk semiconductor and the strained contact, whose strain energy is the learned potential's, at the chemical potentials given, which are in the middle of any range that is left free, and against the pure element for any added atoms. That with no reservoir has each cell at the potentials that favour it least, of those that the two crystals allow with the difference between the two mixed elements held as given. A relaxation has settled once its forces are under 0.12 eV/Å and the next step promises under 0.03 eV, or once they are under 0.35 eV/Å and two steps have gained under 0.03 eV.", "check_against_measurements": {"summary": "This method failed its comparison with measurements on such contacts. Against 47 published barriers of cleanly laid contacts on III–V crystals, nearly all pure metals and two on an antimony-covered face, it was 0.30 eV off (root mean square), and 0.19 eV too low on average. The difference between two contacts on one crystal was 0.22 eV off, which is worse than the 0.17 eV of predicting none, though the difference between two semiconductors under one metal did beat that. These compounds, the ordered alloys and interface energies are unchecked. So these values are this method's, and aren't known to be a real contact's.", "properties": {}}, "notes": ["arsenic's chemical potential is against its layers as r²SCAN relaxed them, which lie much further apart than in grey arsenic", "every interface is clean and at 0 K; the search lets the outer 3 to 4 Å of each crystal mix, which for a reactive metal can take up most or all of the contact, as that may be only 11 Å thick", "the search is short and can miss the lowest arrangement, and the barriers have no image lowering or band bending", "the k-mesh is shifted to leave out the zone's centre, so states at a band's very edge aren't sampled; a negative barrier means that the Fermi level lies in the band, and its size is rough", "VASP supplied the band edges' small steps from the k-mesh to the true extrema, and the spin–orbit shift", "the two mixed elements' chemical potentials differ as the energies of formation of GaAs and GaSb do, or as nearly as the contact allows", "Ga₂AsSb is an ordered crystal, which stands for the alloy with equal parts", "a parent compound's calculated gap is 0.2 to 0.4 eV too narrow, so this crystal's is probably narrower than the real alloy's"], "caution": "Some of these results are doubtful; see the notes after them.", "electron_barrier_eV": 0.18, "hole_barrier_eV": 0.23, "hse06_band_gap_eV": 0.41, "interface_energy_J_per_m2": 0.9, "interface_energy_with_no_reservoir_J_per_m2": 1.29, "values_are": "means over the cells", "cells_without_a_result": 0, "barrier_standard_error_eV": 0.14, "barrier_standard_error_is": "from the 0.14 eV by which such a contact's cells usually scatter", "chemical_potentials_against_the_elements_eV": {"Ga": -0.2, "As": -0.63, "Sb": -0.2, "Ir": -0.36, "P": -0.71}, "cells": [{"contact_face": "(110)", "contact_strains_percent": [1.0, -4.8], "area_angstrom2": 104.6, "formula": "As24Ga55Ir59P35Sb25", "electron_barrier_eV": 0.18, "hole_barrier_eV": 0.23, "interface_energy_J_per_m2": 0.9, "k_mesh": [4, 2, 1], "largest_force_eV_per_angstrom": 0.115, "relaxation_settled": true, "thickest_mixed_layer_angstrom": 1.7, "contact_atoms": 94, "contact_atoms_over_3.6_angstrom_from_the_semiconductors": 60, "structure_from_the_learned_potential": {"lattice_angstrom": [[4.176, 8.351, 0.0], [-8.351, 8.351, 0.0], [-4.916, -0.291, 39.051]], "species": ["P", "P", "P", "P", "P", "Ir", "Ir", "Ir", "Ir", "Ir", "Ir", "Ir", "Ir", "Ir", "P", "P", "Ga", "Ir", "P", "P", "Ga", "P", "Ir", "Ir", "Ir", "Ga", "Ga", "Ga", "Ir", "Ir", "Sb", "Ga", "Sb", "Sb", "Sb", "Sb", "Sb", "Sb", "Ga", "Ga", "Ga", "Ga", "Ga", "Ga", "As", "As", "As", "As", "As", "As", "Ga", "Ga", "Ga", "Ga", "Ga", "Ga", "Sb", "Sb", "Sb", "Sb", "Sb", "Sb", "Ga", "Ga", "Ga", "Ga", "Ga", "Ga", "As", "As", "As", "As", "As", "As", "Ga", "Ga", "Ga", "Ga", "Ga", "Ga", "Sb", "Sb", "Sb", "Sb", "Sb", "Sb", "Ga", "Ga", "Ga", "Ga", "Ga", "Ga", "As", "As", "As", "As", "As", "As", "Ga", "Ga", "Ga", "Ga", "Ga", "Ga", "Sb", "Sb", "Sb", "Sb", "Sb", "Sb", "Ga", "Ga", "Ga", "Ga", "Ga", "Ga", "As", "As", "As", "As", "As", "As", "Ga", "Ga", "Ga", "Ga", "Ga", "Ga", "Ga", "Ir", "Ir", "Ir", "P", "P", "P", "P", "Ir", "P", "Ir", "Ir", "Ir", "Ir", "Ir", "Ir", "Ir", "Ir", "Ir", "P", "P", "Ir", "P", "P", "P", "Ir", "Ir", "Ir", "Ir", "Ir", "P", "P", "P", "P", "P", "Ir", "Ir", "Ir", "Ir", "Ir", "Ir", "Ir", "Ir", "Ir", "Ir", "P", "P", "P", "P", "P", "Ir", "Ir", "Ir", "Ir", "Ir", "Ir", "Ir", "Ir", "Ir", "Ir", "P", "P", "P", "P", "P", "Ir", "Ir", "Ir", "Ir", "Ir"], "cartesian_positions_angstrom": [[-2.336, 6.972, -15.713], [0.978, 8.447, -15.664], [-1.722, 13.438, -15.594], [-4.993, 11.903, -15.537], [-0.053, 1.826, -15.619], [-3.579, 5.005, -15.507], [3.266, 7.77, -15.611], [1.032, 3.958, -15.452], [-0.165, 6.457, -15.389], [-6.062, 9.736, -15.327], [-3.414, 8.84, -14.947], [-6.791, 7.065, -14.683], [2.159, 9.979, -14.321], [-3.364, 12.77, -14.118], [-3.332, 3.441, -13.987], [-4.741, 14.691, -13.865], [-4.32, 6.805, -13.821], [-1.198, 4.296, -13.772], [-2.452, 10.515, -13.745], [0.833, 5.37, -13.649], [-1.279, 8.092, -13.528], [-6.253, 8.773, -13.086], [-4.588, 10.35, -12.913], [-0.335, 10.316, -12.799], [-4.21, 16.526, -12.548], [-1.401, 12.547, -12.432], [1.487, 8.53, -12.378], [-0.625, 2.38, -12.378], [-6.121, 6.502, -12.106], [2.151, 6.132, -11.998], [-1.918, 6.007, -11.893], [-5.877, 12.063, -11.818], [-3.784, 10.386, -10.383], [-4.02, 14.717, -10.396], [-4.313, 6.294, -10.29], [-0.79, 10.342, -10.253], [0.28, 6.212, -10.152], [0.637, 2.148, -10.139], [-4.142, 12.54, -8.762], [-0.114, 12.484, -8.739], [-4.136, 8.381, -8.658], [-0.069, 8.339, -8.643], [-8.286, 8.347, -8.658], [-0.031, 4.132, -8.592], [-2.121, 12.546, -7.28], [-6.22, 8.359, -7.265], [-6.229, 12.549, -7.307], [2.088, 8.402, -7.345], [-2.166, 4.146, -7.342], [-2.099, 8.312, -7.229], [-2.093, 10.449, -5.898], [-6.26, 6.273, -5.893], [-6.249, 10.469, -5.907], [2.096, 6.294, -5.93], [2.082, 10.445, -5.917], [-2.102, 6.211, -5.899], [0.0, 10.439, -4.326], [-4.176, 6.264, -4.326], [-4.176, 10.439, -4.326], [-4.176, 14.615, -4.326], [0.0, 2.088, -4.326], [0.0, 6.264, -4.326], [-4.176, 4.176, -2.748], [-4.176, 8.351, -2.748], [-4.176, 12.527, -2.748], [0.0, 0.0, -2.748], [0.0, 4.176, -2.748], [0.0, 8.351, -2.748], [-2.088, 12.527, -1.374], [-6.264, 8.351, -1.374], [-6.264, 12.527, -1.374], [2.088, 8.351, -1.374], [-2.088, 4.176, -1.374], [-2.088, 8.351, -1.374], [-2.088, 10.439, 0.0], [-6.264, 6.264, 0.0], [-6.264, 10.439, 0.0], [2.088, 6.264, 0.0], [2.088, 10.439, 0.0], [-2.088, 6.264, 0.0], [0.0, 10.439, 1.579], [-4.176, 6.264, 1.579], [-4.176, 10.439, 1.579], [-4.176, 14.615, 1.579], [0.0, 2.088, 1.579], [0.0, 6.264, 1.579], [-4.176, 4.176, 3.158], [-4.176, 8.351, 3.158], [-4.176, 12.527, 3.158], [0.0, 0.0, 3.158], [0.0, 4.176, 3.158], [0.0, 8.351, 3.158], [-2.088, 12.527, 4.531], [-6.264, 8.351, 4.531], [-6.264, 12.527, 4.531], [2.088, 8.351, 4.531], [-2.088, 4.176, 4.531], [-2.088, 8.351, 4.531], [-2.079, 10.459, 5.9], [-6.313, 6.245, 5.887], [-6.223, 10.47, 5.907], [2.146, 6.248, 5.932], [2.055, 10.454, 5.945], [-2.101, 6.238, 5.884], [-4.223, 6.196, 7.419], [0.001, 6.124, 7.435], [0.035, 2.194, 7.472], [-4.14, 10.598, 7.52], [-0.06, 10.447, 7.563], [-4.13, 14.573, 7.613], [-4.195, 8.371, 8.81], [-0.058, 8.196, 8.932], [-8.237, 8.47, 8.98], [-0.086, 12.573, 9.169], [-4.132, 12.546, 9.424], [-0.043, 4.173, 9.229], [2.091, 8.331, 10.144], [-2.25, 7.907, 10.208], [-6.062, 8.643, 10.315], [-2.213, 3.986, 10.52], [-1.973, 12.708, 10.905], [1.885, 4.367, 10.983], [2.87, 6.614, 11.679], [-6.586, 6.696, 11.698], [1.63, 10.145, 11.743], [-1.574, 9.508, 11.776], [-2.578, 5.968, 11.941], [-5.564, 10.566, 11.981], [-0.013, 4.078, 12.893], [-1.515, 11.504, 13.112], [-3.89, 15.891, 13.416], [0.007, 8.832, 13.46], [-3.763, 11.394, 13.492], [-0.991, 6.755, 13.533], [-4.28, 4.988, 13.495], [-7.052, 9.666, 13.582], [-0.906, 1.841, 13.582], [2.171, 8.117, 13.76], [-0.404, 5.261, 15.245], [0.375, 11.957, 15.305], [-2.979, 10.256, 15.31], [-4.282, 12.708, 15.328], [-5.024, 6.086, 15.338], [-6.314, 8.53, 15.418], [0.867, 2.745, 15.453], [-1.705, 7.747, 15.446], [2.856, 6.878, 15.549], [-3.164, 14.749, 15.322], [-1.48, 3.176, 15.453], [1.629, 9.426, 15.614], [-4.01, 8.173, 15.473], [-0.667, 9.85, 15.512], [1.829, 4.829, 15.584], [-0.061, 8.61, 17.558], [-2.577, 13.607, 17.37], [-0.854, 1.955, 17.525], [-3.395, 6.935, 17.448], [-5.888, 11.933, 17.514], [-4.438, 4.838, 17.377], [-6.928, 9.835, 17.454], [-1.108, 6.529, 17.504], [-3.591, 11.511, 17.392], [2.264, 8.176, 17.561], [-3.791, 16.093, 17.496], [-2.107, 4.431, 17.403], [-4.624, 9.418, 17.423], [1.163, 6.064, 17.515], [-1.295, 11.094, 17.416], [0.37, 11.943, 19.427], [-6.288, 8.617, 19.477], [-0.472, 5.241, 19.527], [-2.971, 10.264, 19.439], [2.855, 6.927, 19.515], [-4.019, 8.162, 19.483], [1.839, 4.841, 19.54], [-0.669, 9.841, 19.523], [-3.183, 14.869, 19.456], [-1.494, 3.166, 19.536], [0.81, 2.744, 19.556], [-1.73, 7.719, 19.534], [-4.2, 12.77, 19.465], [1.669, 9.434, 19.554], [-5.078, 6.059, 19.418], [-3.473, 6.894, 21.478], [-5.905, 11.973, 21.594], [-0.074, 8.665, 21.526], [-2.551, 13.649, 21.493], [-0.816, 1.96, 21.691], [-3.616, 11.551, 21.402], [2.213, 8.279, 21.629], [-4.451, 4.793, 21.437], [-6.877, 9.863, 21.468], [-1.095, 6.453, 21.487], [1.205, 6.174, 21.631], [-1.351, 11.095, 21.5], [-3.845, 16.176, 21.5], [-2.15, 4.387, 21.536], [-4.603, 9.447, 21.557]]}, "structure_relaxed_in_r2scan": {"lattice_angstrom": [[4.176, 8.351, 0.0], [-8.351, 8.351, 0.0], [-4.928, -0.278, 39.033]], "species": ["P", "P", "P", "P", "P", "Ir", "Ir", "Ir", "Ir", "Ir", "Ir", "Ir", "Ir", "Ir", "P", "P", "Ga", "Ir", "P", "P", "Ga", "P", "Ir", "Ir", "Ir", "Ga", "Ga", "Ga", "Ir", "Ir", "Sb", "Ga", "Sb", "Sb", "Sb", "Sb", "Sb", "Sb", "Ga", "Ga", "Ga", "Ga", "Ga", "Ga", "As", "As", "As", "As", "As", "As", "Ga", "Ga", "Ga", "Ga", "Ga", "Ga", "Sb", "Sb", "Sb", "Sb", "Sb", "Sb", "Ga", "Ga", "Ga", "Ga", "Ga", "Ga", "As", "As", "As", "As", "As", "As", "Ga", "Ga", "Ga", "Ga", "Ga", "Ga", "Sb", "Sb", "Sb", "Sb", "Sb", "Sb", "Ga", "Ga", "Ga", "Ga", "Ga", "Ga", "As", "As", "As", "As", "As", "As", "Ga", "Ga", "Ga", "Ga", "Ga", "Ga", "Sb", "Sb", "Sb", "Sb", "Sb", "Sb", "Ga", "Ga", "Ga", "Ga", "Ga", "Ga", "As", "As", "As", "As", "As", "As", "Ga", "Ga", "Ga", "Ga", "Ga", "Ga", "Ga", "Ir", "Ir", "Ir", "P", "P", "P", "P", "Ir", "P", "Ir", "Ir", "Ir", "Ir", "Ir", "Ir", "Ir", "Ir", "Ir", "P", "P", "Ir", "P", "P", "P", "Ir", "Ir", "Ir", "Ir", "Ir", "P", "P", "P", "P", "P", "Ir", "Ir", "Ir", "Ir", "Ir", "Ir", "Ir", "Ir", "Ir", "Ir", "P", "P", "P", "P", "P", "Ir", "Ir", "Ir", "Ir", "Ir", "Ir", "Ir", "Ir", "Ir", "Ir", "P", "P", "P", "P", "P", "Ir", "Ir", "Ir", "Ir", "Ir"], "cartesian_positions_angstrom": [[-2.303, 7.012, -15.74], [1.003, 8.426, -15.654], [-1.788, 13.43, -15.616], [-5.034, 11.894, -15.541], [-0.03, 1.853, -15.612], [-3.673, 5.146, -15.49], [3.292, 7.789, -15.558], [1.022, 3.987, -15.457], [-0.169, 6.492, -15.376], [-6.057, 9.729, -15.313], [-3.396, 8.853, -14.956], [-6.809, 7.052, -14.653], [2.128, 10.054, -14.405], [-3.395, 12.723, -14.14], [-3.326, 3.561, -13.976], [-4.738, 14.662, -13.853], [-4.285, 6.876, -13.704], [-1.175, 4.271, -13.659], [-2.454, 10.536, -13.764], [0.798, 5.396, -13.632], [-1.268, 8.102, -13.539], [-6.257, 8.77, -13.076], [-4.579, 10.298, -12.89], [-0.345, 10.357, -12.851], [-4.227, 16.53, -12.557], [-1.427, 12.608, -12.447], [1.482, 8.58, -12.413], [-0.613, 2.313, -12.408], [-6.124, 6.576, -12.049], [2.167, 6.161, -12.011], [-1.914, 6.026, -11.838], [-5.82, 12.093, -11.912], [-3.712, 10.367, -10.369], [-4.038, 14.68, -10.362], [-4.31, 6.283, -10.237], [-0.734, 10.34, -10.267], [0.307, 6.21, -10.132], [0.679, 2.068, -10.155], [-4.133, 12.502, -8.756], [-0.119, 12.458, -8.725], [-4.15, 8.392, -8.632], [-0.074, 8.331, -8.637], [-8.316, 8.313, -8.643], [-0.05, 4.084, -8.628], [-2.123, 12.525, -7.26], [-6.238, 8.352, -7.254], [-6.241, 12.523, -7.32], [2.072, 8.398, -7.321], [-2.168, 4.134, -7.341], [-2.105, 8.311, -7.219], [-2.09, 10.435, -5.89], [-6.257, 6.263, -5.892], [-6.249, 10.46, -5.906], [2.09, 6.274, -5.937], [2.081, 10.443, -5.909], [-2.103, 6.199, -5.904], [0.0, 10.439, -4.326], [-4.176, 6.264, -4.326], [-4.176, 10.439, -4.326], [-4.176, 14.615, -4.326], [0.0, 2.088, -4.326], [0.0, 6.264, -4.326], [-4.176, 4.176, -2.748], [-4.176, 8.351, -2.748], [-4.176, 12.527, -2.748], [0.0, 0.0, -2.748], [0.0, 4.176, -2.748], [0.0, 8.351, -2.748], [-2.088, 12.527, -1.374], [-6.264, 8.351, -1.374], [-6.264, 12.527, -1.374], [2.088, 8.351, -1.374], [-2.088, 4.176, -1.374], [-2.088, 8.351, -1.374], [-2.088, 10.439, 0.0], [-6.264, 6.264, 0.0], [-6.264, 10.439, 0.0], [2.088, 6.264, 0.0], [2.088, 10.439, 0.0], [-2.088, 6.264, 0.0], [0.0, 10.439, 1.579], [-4.176, 6.264, 1.579], [-4.176, 10.439, 1.579], [-4.176, 14.615, 1.579], [0.0, 2.088, 1.579], [0.0, 6.264, 1.579], [-4.176, 4.176, 3.158], [-4.176, 8.351, 3.158], [-4.176, 12.527, 3.158], [0.0, 0.0, 3.158], [0.0, 4.176, 3.158], [0.0, 8.351, 3.158], [-2.088, 12.527, 4.531], [-6.264, 8.351, 4.531], [-6.264, 12.527, 4.531], [2.088, 8.351, 4.531], [-2.088, 4.176, 4.531], [-2.088, 8.351, 4.531], [-2.079, 10.462, 5.899], [-6.304, 6.242, 5.886], [-6.224, 10.467, 5.908], [2.142, 6.247, 5.94], [2.062, 10.452, 5.947], [-2.104, 6.236, 5.882], [-4.218, 6.205, 7.414], [-0.007, 6.124, 7.429], [0.037, 2.176, 7.467], [-4.139, 10.59, 7.511], [-0.059, 10.445, 7.548], [-4.122, 14.561, 7.597], [-4.169, 8.372, 8.817], [-0.052, 8.2, 8.923], [-8.233, 8.445, 8.974], [-0.116, 12.571, 9.141], [-4.16, 12.538, 9.399], [-0.043, 4.164, 9.212], [2.099, 8.306, 10.132], [-2.222, 7.96, 10.234], [-6.049, 8.626, 10.313], [-2.229, 3.995, 10.458], [-2.008, 12.724, 10.841], [1.928, 4.334, 10.892], [2.883, 6.572, 11.676], [-6.588, 6.673, 11.672], [1.653, 10.13, 11.685], [-1.512, 9.618, 11.76], [-2.524, 5.987, 11.9], [-5.63, 10.555, 11.956], [-0.171, 4.13, 12.896], [-1.588, 11.605, 13.086], [-3.869, 15.859, 13.393], [0.014, 8.891, 13.472], [-3.82, 11.365, 13.458], [-0.971, 6.785, 13.51], [-4.218, 4.998, 13.452], [-7.116, 9.644, 13.571], [-0.966, 1.846, 13.582], [2.147, 8.095, 13.78], [-0.39, 5.268, 15.195], [0.361, 11.926, 15.241], [-2.964, 10.249, 15.27], [-4.293, 12.698, 15.274], [-4.999, 6.082, 15.301], [-6.292, 8.524, 15.384], [0.865, 2.736, 15.434], [-1.684, 7.736, 15.457], [2.869, 6.879, 15.535], [-3.148, 14.751, 15.333], [-1.489, 3.185, 15.473], [1.635, 9.411, 15.632], [-3.983, 8.164, 15.481], [-0.666, 9.835, 15.573], [1.828, 4.834, 15.596], [-0.05, 8.635, 17.599], [-2.575, 13.613, 17.352], [-0.848, 1.956, 17.529], [-3.4, 6.939, 17.455], [-5.901, 11.935, 17.5], [-4.444, 4.84, 17.363], [-6.919, 9.832, 17.433], [-1.112, 6.544, 17.51], [-3.596, 11.521, 17.359], [2.273, 8.178, 17.572], [-3.778, 16.106, 17.497], [-2.129, 4.446, 17.373], [-4.625, 9.434, 17.393], [1.147, 6.085, 17.49], [-1.305, 11.114, 17.4], [0.362, 11.923, 19.429], [-6.261, 8.621, 19.47], [-0.465, 5.238, 19.5], [-2.956, 10.25, 19.418], [2.861, 6.905, 19.476], [-4.002, 8.16, 19.478], [1.838, 4.834, 19.522], [-0.665, 9.834, 19.54], [-3.179, 14.875, 19.452], [-1.502, 3.184, 19.522], [0.794, 2.746, 19.557], [-1.723, 7.708, 19.541], [-4.195, 12.771, 19.438], [1.706, 9.44, 19.592], [-5.086, 6.061, 19.424], [-3.456, 6.89, 21.483], [-5.909, 11.994, 21.571], [-0.079, 8.679, 21.538], [-2.564, 13.646, 21.495], [-0.778, 1.966, 21.726], [-3.643, 11.584, 21.367], [2.213, 8.311, 21.669], [-4.454, 4.794, 21.448], [-6.848, 9.851, 21.429], [-1.083, 6.452, 21.493], [1.22, 6.215, 21.613], [-1.389, 11.112, 21.505], [-3.864, 16.179, 21.465], [-2.149, 4.393, 21.514], [-4.58, 9.48, 21.586]]}}], "notes_on_the_results": {"notes": ["at electron barriers under 0.19 eV the Fermi level is inside r²SCAN's own conduction band, whose electrons may hold the barrier up", "in its cell the two crystals have mixed, so the interface isn't abrupt: the barrier there is that of the mixed layer found, and not of the contact's own crystal and face, and the interface energy includes the heat of that reaction, as far as this thin cell and short search let it go", "the search could add or remove atoms at the chemical potentials given, as if from a reservoir, and the interface energy includes what that gained; had the two crystals been their only source, with pure elements left over or the alloy's proportions shifted, the same cells would give 1.29 J/m², or less if those elements reacted in turn", "along (001) this ordered alloy is a stack of pure planes, and the search tried only three of each face's four endings, so which parent compound's layer meets the contact, and a surplus of up to a plane, may come from that limit or from only a slight preference"]}, "run_times": ["structure search with the learned potential PET-MAD, 5 runs (128 to 198 atoms): 434 to 1,017 s each on 16 vCPUs (AMD EPYC, Intel Xeon).", "r²SCAN relaxation in our DFT code (198 atoms): 846 s on 60 vCPUs (Intel Xeon).", "r²SCAN single point in our DFT code (198 atoms): 1,141 s on 60 vCPUs (Intel Xeon)."]}